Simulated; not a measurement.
{"film": "amorphous In–Ga–Zn oxide (In:Ga:Zn = 5:1:3)", "defect": "one added O", "series": "Added O atoms in amorphous In–Ga–Zn oxide (In:Ga:Zn = 5:1:3), from site to site", "method": "Plane-wave PAW DFT in our DFT code, at the one k-point (¼, ¼, ¼) and at the film's own fixed lattice. r²SCAN found the structures, with the middle of a smooth cutoff at 330 eV in the searches and then at 540 eV. HSE06, DD-PBE0 and HISS are single points at those structures, at 510 eV. DD-PBE0 has 1/ε∞ = 0.255 of exact exchange, by the film's calculated ε∞, and HISS is a double range-separated hybrid. An even number of electrons was relaxed without spin, and then tested for a lower magnetic state in r²SCAN, but in the hybrids only at a peroxide's saddles with a narrow gap. \"HSE06, relaxed\" is no single point, but has each structure converged again in HSE06. At each charge DFT relaxed starting structures about the site. Where a first round of those gave a form of the wanted sort, with an even number of electrons, a learned potential proposed more. The lowest form of that sort was taken, which needn't be the lowest in the cell. Where hops were searched, it then settled, step by step, into any lower minimum that it reaches with its charge kept, either over less than 0.2 eV or, if that minimum is no hop away, by a way no higher than its lowest hop. The film wasn't annealed about it. At −2 the added O is an oxide ion like the rest, and is taken to be the one that is left over when all O are matched to the perfect film's sites by the least movement. At 0 two O are bonded, as a peroxide. The first starts lay within about 3.5 Å of the chosen O, and were followed wherever they relaxed to. The charge −1, which has one hole within 4.2 Å of the added O, was searched from their forms. A single hole counts as trapped if two atoms have at least 0.45 of its spin in r²SCAN, by Hirshfeld's moments. r²SCAN tends to spread a hole, and to distort the film too little about it. It may find none where a hybrid would, and the hybrids' single points may bind one too weakly. That, or a missed form, would make the correlation energy U too low. So a hole was also relaxed in HSE06 directly, with the metals pushed back from one O near the defect, and the spin set there. It began from r²SCAN's lowest minimum, or from the form with no hole, and r²SCAN's starts may include its result. In \"HSE06, relaxed\", levels and comparisons between sites take the lower of the two forms, unless that hole went over 4.2 Å away. Where it's over 0.1 eV the lower, those comparisons leave out the other methods' values that involve this charge, as a film's means always do. They leave out those values in every method where HSE06's hole didn't stay at the defect, and r²SCAN's lies over 0.2 eV above one that spread or went elsewhere. A formation energy has the Fermi level at the same method's conduction edge, counts O from ½O₂ at rest, and has Kumagai and Oba's correction for a charge's images. A level (q/q′) is the Fermi level at which those charges' lowest forms tie. Unless they say otherwise, levels are counted from the same method's conduction edge in the perfect cell, with its atoms at rest, so a positive one is in the band. The valence edge is that cell's highest filled level, and a level under it means that the holes would rather be in the band. Two charges' forms may lie at different places, and what is calculated from both then includes the energy of that move. The edges are from a 2×2×2 mesh through Γ. Electrons that spread over more than a quarter of the atoms are the band's, and give no value. Atoms' charges and spins, lengths and harmonic wavenumbers are r²SCAN's, the last with all but the defect's own atoms held. A free energy adds the ideal gases, those atoms' modes and an O₂'s spin states, less the chosen O's three modes for each O of the film that those atoms include or replace, and no other change in the film's vibrations or edges. To see whether the glass itself had relaxed, each of r²SCAN's forms was undone and relaxed, which can miss a gain. A form one hop away wasn't, and may include one. It's the end of a hop that was recorded, and others may end lower. In, Ga and Zn count as bonded to O, F or N within 2.65, 2.35 and 2.5 Å, and to Cl within 0.35 more. Two anions are bonded within 2.1 Å, or 2.3 with Cl. A metal's count of O leaves out an added O₂. Its bond to O is broken or made if it passes that length by 0.15 Å on both sides. Coordinates are in Å from the middle of the defect's anions, or from the O that has most of a lone hole, as are a form's distances to the chosen site and to other forms. The film's change leaves out any atom that is added or taken out, with its bonds.", "film's_making": "The film is modelled by 6 cubic, periodic and stoichiometric cells of 168 atoms, with no surface and no hydrogen of their own. A learned potential cooled each from a melt, at 10 K/ps from 1,900 to 700 K, at no pressure. 2 more of this film's cells were dropped for beginning to crystallise. r²SCAN relaxed the cells to zero pressure, though a cube keeps a shear stress of about 1 GPa, and aged them: it put a vacancy (neutral, and +2) or a proton at each O, or a hydride beside each metal atom, relaxed, undid that and relaxed again, and kept any form that was over 0.04 eV lower with no O–O or metal–metal bond. A wider search can still find lower ones. A sputtered or ALD film isn't made so, and its structure may differ.", "known_errors": "At 30 sites of ten such defects in three compositions, r²SCAN's search was repeated with up to twice the starts and other random shakes. Of their 55 forms, 51 kept their energy within 0.05 eV. The other four differed by 0.3 to 0.5 eV (20 to 35% of r²SCAN's mean gap), two each way, so a search can miss a lower form. In cells four times as large, relaxed again in r²SCAN at the lower cutoff and with no new search, 55 formation energies moved by 0.13 eV, and 39 levels by 0.12 (root mean squares; both about 9% of that gap). Those of charged added O, of two holes and of two trapped electrons moved by up to 0.5. At the same structures, 16 r²SCAN levels differed in VASP by 0.04 eV, and 47 formation energies by 0.08 (root mean squares; 3 and 6% of that gap). From each method's conduction edge, 27 two-electron levels of added O, and of N, F or Cl in an O's place, lay on average 0.60 eV higher in r²SCAN than in the RPA with G₀W₀'s edge, and 0.42 higher in HSE06 (20 and 14% of G₀W₀'s gap). DD-PBE0's and HISS's differed from the RPA's by 2 and 4% of it (root mean squares).", "lab_check": "No energy or level of this defect in an amorphous film was compared with a measurement, so those and their trends with composition are unchecked. We found no sound measured energy of a peroxide of In, Ga or Zn. In crystals, the enthalpies of making Li₂O₂, SrO₂ and BaO₂ from their metals' oxides and O₂ were compared with measured ones, at 298 K and with r²SCAN's harmonic modes. HSE06's were too high by 0.29 eV for each added O (a root mean square; 49% of their size), which misses our bar of 0.2 eV, DD-PBE0's by 49%, HISS's by 41% and r²SCAN's by 27%. HSE06's changes between metals were off by 17% of the measured changes, within our bar of 50%. HSE06's gap of amorphous InGaZnO₄ is 21% under measured ones, and DD-PBE0's and HISS's are 8 to 9% over.", "cell": {"atoms": "In40 Ga8 Zn24 O96", "side_Å": 13.02, "film's_density_g/cm³": 6.31}, "site": "cell 4, site 110, an O that was chosen at random, apart from its cell's others", "cell's_gap_eV": {"r²SCAN": 1.19, "HSE06": 2.26, "DD-PBE0": 3.0, "HISS": 3.17, "HSE06, relaxed": 2.32}, "calculated_static_permittivity_in_the_correction": 14.3, "charges": [{"charge": "0", "starting_structures": "51", "it_is": "a peroxide ion", "bonds": ["O–O at 1.479 Å"], "its_anions": [{"atom": "O", "its_metals_(and_how_many_O_each_has)": "Zn at 2.03 Å (4 O), In at 2.18 Å (6 O), In at 2.65 Å (6 O)", "Bader_charge_e": -0.71}, {"atom": "O", "its_metals_(and_how_many_O_each_has)": "In at 2.10 Å (6 O), In at 2.16 Å (5 O)", "Bader_charge_e": -0.72}], "from_the_chosen_site_Å": 3.25, "film's_change": {"furthest_move": "O by 0.70 Å", "move_over_0.5_Å": "1 O", "bonds_broken": "1 In–O"}, "atoms_within_3.5_Å_xyz": "O 0.31 -0.28 -0.61; O -0.31 0.28 0.61; In -2.24 -0.38 0.09; Zn 2.27 -0.79 -0.42; In -0.17 0.99 -2.31; In 0.39 2.26 1.07; O -1.30 -2.34 0.72; O 0.68 2.64 -1.02; O -2.28 0.85 -1.61; O 1.93 -1.86 1.15; O 1.97 1.16 1.83; Zn 1.55 -0.52 2.64; In 0.52 -3.13 -0.15; O 1.73 -2.34 -1.70", "its_own_atoms'_wavenumbers_cm⁻¹": [892, 556, 459, 300, 255, 225], "formation_energy_eV": {"r²SCAN": 0.98, "HSE06": 1.15, "DD-PBE0": 1.14, "HISS": 1.05, "HSE06, relaxed": 1.13}, "to_add_for_a_free_energy_eV": {"against": "0.2 bar of O₂"}}, {"charge": "−1", "starting_structures": "13", "its_anions": [{"atom": "O", "its_metals_(and_how_many_O_each_has)": "Zn at 1.97 Å (4 O), In at 2.13 Å (6 O), In at 2.17 Å (6 O)", "Bader_charge_e": -0.94, "spin": 0.58}], "atoms_with_at_least_0.1_of_the_hole's_spin": [{"atom": "O", "its_metals_(and_how_many_O_each_has)": "Zn at 1.97 Å (4 O), In at 2.13 Å (6 O), In at 2.17 Å (6 O)", "Bader_charge_e": -0.94, "spin": 0.58, "is_the_defect's_own_atom": true}, {"atom": "O", "its_metals_(and_how_many_O_each_has)": "Zn at 1.92 Å (4 O), Zn at 2.07 Å (4 O), In at 2.15 Å (6 O), In at 2.36 Å (6 O)", "Bader_charge_e": -1.21, "spin": 0.16, "from_the_first_Å": 2.46, "is_the_defect's_own_atom": false}, {"atom": "O", "its_metals_(and_how_many_O_each_has)": "In at 2.12 Å (6 O), In at 2.12 Å (6 O), Zn at 2.13 Å (5 O), In at 2.19 Å (6 O)", "Bader_charge_e": -1.23, "spin": 0.1, "from_the_first_Å": 2.49, "is_the_defect's_own_atom": false}], "from_the_chosen_site_Å": 4.19, "film's_change": {"furthest_move": "O by 1.09 Å", "move_over_0.5_Å": "7 O and 1 Zn", "bonds_broken": "2 In–O and 4 Zn–O", "bonds_made": "3 In–O and 2 Zn–O"}, "atoms_within_3.5_Å_xyz": "O 0.00 0.00 0.00; Zn 0.16 1.91 0.44; In -0.94 -0.07 -1.91; In -0.46 -0.75 1.99; O -1.36 1.92 -0.73; O 1.19 -1.89 1.10; O 0.24 1.45 2.31; O -0.01 -1.99 -1.92; Zn -0.07 -3.00 -0.21; O 0.96 0.40 -2.96; O -2.79 -0.95 -1.18; O 1.93 2.62 0.10; O -1.44 -2.63 1.27; O 3.05 -0.10 -1.26; O -2.22 0.13 2.59; In 2.24 1.76 -1.89; In 3.17 -1.39 0.50", "formation_energy_eV": {"r²SCAN": 0.36, "HSE06": 0.62, "DD-PBE0": 0.28, "HISS": 0.09, "HSE06, relaxed": 0.58}, "of_which_the_images'_correction_in_r²SCAN_eV": 0.07, "the_hole_as_it_relaxed_in_HSE06_directly,_with_that_method's_lengths_and_spins": {"its_anions": [{"atom": "O", "its_metals_(and_how_many_O_each_has)": "Zn at 2.02 Å (4 O), In at 2.13 Å (6 O), In at 2.18 Å (6 O)", "spin": 0.7}], "atoms_with_at_least_0.1_of_the_hole's_spin": [{"atom": "O", "its_metals_(and_how_many_O_each_has)": "Zn at 2.02 Å (4 O), In at 2.13 Å (6 O), In at 2.18 Å (6 O)", "spin": 0.7, "is_the_defect's_own_atom": true}, {"atom": "O", "its_metals_(and_how_many_O_each_has)": "Zn at 1.92 Å (4 O), Zn at 2.07 Å (4 O), In at 2.15 Å (6 O), In at 2.37 Å (6 O)", "spin": 0.15, "from_the_first_Å": 2.41, "is_the_defect's_own_atom": false}], "from_the_chosen_site_Å": 4.18, "from_the_other_charges'_forms_Å": {"0": 5.8, "−2": 0.2}, "film's_change": {"furthest_move": "O by 1.10 Å", "move_over_0.5_Å": "6 O and 1 Zn", "bonds_broken": "2 In–O and 4 Zn–O", "bonds_made": "3 In–O and 2 Zn–O"}, "formation_energy_eV": {"HSE06, relaxed": 0.58}}}, {"charge": "−2", "starting_structures": "39", "it_is": "an oxide ion", "its_anions": [{"atom": "O", "its_metals_(and_how_many_O_each_has)": "Zn at 1.93 Å (4 O), In at 2.06 Å (6 O), In at 2.10 Å (6 O)", "Bader_charge_e": -1.28}], "from_the_chosen_site_Å": 4.2, "film's_change": {"furthest_move": "O by 1.10 Å", "move_over_0.5_Å": "7 O and 1 Zn", "bonds_broken": "2 In–O and 4 Zn–O", "bonds_made": "3 In–O, 1 Ga–O and 2 Zn–O"}, "atoms_within_3.5_Å_xyz": "O 0.00 0.00 0.00; Zn -0.01 1.89 0.42; In -1.02 -0.04 -1.78; In -0.52 -0.70 1.92; O 1.12 -1.99 1.18; O -1.55 2.03 -0.75; O 0.11 1.51 2.33; O -0.13 -2.02 -1.93; Zn -0.14 -2.95 -0.17; O 0.87 0.41 -2.93; O 2.95 -0.08 -1.22; O 1.80 2.66 0.14; O -2.92 -0.93 -1.13; O -1.55 -2.62 1.30; In 2.10 1.78 -1.84; In 3.02 -1.35 0.54; O -2.31 0.14 2.60; In 1.90 -1.47 -2.52", "its_own_atoms'_wavenumbers_cm⁻¹": [593, 502, 280], "highest_filled_Kohn–Sham_level,_where_it's_over_the_valence_edge_and_lies_at_the_defect,_from_the_conduction_edge_eV": {"r²SCAN": -0.51, "HSE06": -1.55, "DD-PBE0": -2.3, "HISS": -2.47, "HSE06, relaxed": -1.62}, "formation_energy_eV": {"r²SCAN": -0.19, "HSE06": -0.33, "DD-PBE0": -1.0, "HISS": -1.31, "HSE06, relaxed": -0.4}, "of_which_the_images'_correction_in_r²SCAN_eV": 0.34, "to_add_for_a_free_energy_eV": {"against": "0.2 bar of O₂"}}], "between_the_charges'_forms_in_r²SCAN_Å": {"0 and −1": 5.8, "0 and −2": 5.9, "−1 and −2": 0.1}, "levels_from_the_conduction_edge_eV": {"(0/−2)": {"r²SCAN": -0.58, "HSE06": -0.74, "DD-PBE0": -1.07, "HISS": -1.18, "HSE06, relaxed": -0.77}, "(0/−1)": {"r²SCAN": -0.62, "HSE06": -0.53, "DD-PBE0": -0.86, "HISS": -0.96, "HSE06, relaxed": -0.55}, "(−1/−2)": {"r²SCAN": -0.55, "HSE06": -0.95, "DD-PBE0": -1.28, "HISS": -1.4, "HSE06, relaxed": -0.98}}, "those_levels_over_the_valence_edge_eV": {"(0/−2)": {"r²SCAN": 0.61, "HSE06": 1.52, "DD-PBE0": 1.93, "HISS": 1.99, "HSE06, relaxed": 1.55}, "(0/−1)": {"r²SCAN": 0.57, "HSE06": 1.73, "DD-PBE0": 2.14, "HISS": 2.2, "HSE06, relaxed": 1.76}, "(−1/−2)": {"r²SCAN": 0.64, "HSE06": 1.31, "DD-PBE0": 1.72, "HISS": 1.77, "HSE06, relaxed": 1.34}}, "correlation_energy_U,_the_second_electron's_level_less_the_first's_eV": {"r²SCAN": 0.07, "HSE06": -0.41, "DD-PBE0": -0.42, "HISS": -0.44, "HSE06, relaxed": -0.43}, "stablest_of_these_charges_at_the_conduction_edge,_before_any_hop": {"r²SCAN": "−2", "HSE06": "−2", "DD-PBE0": "−2", "HISS": "−2", "HSE06, relaxed": "−2"}, "those_methods_agree_on_it": true, "notes": ["At charge −2, this is the form into which it settled while its hops were searched, 0.08 eV under the first search's lowest in r²SCAN."], "note_on_the_runs": "A run of rough relaxations has up to four, with the time of all and the steps of the longest.", "run_times": ["rough r²SCAN relaxations of a search, in our DFT code, 44 runs (168 to 169 atoms): 159 to 2,152 s each on 4 vCPUs (AMD EPYC, Intel Xeon).", "relaxations with a learned potential, and not DFT, 2 runs (169 atoms): 5 to 6 s each on one shared H100.", "r²SCAN relaxation and single point, in our DFT code, 9 runs (168 to 169 atoms): 190 to 639 s each on 8 vCPUs (AMD EPYC, Intel Xeon).", "single points in HSE06, DD-PBE0, HISS, with the search for lower states, in our DFT code, 5 runs (169 atoms): 57 to 102 s each on one H100.", "HSE06 relaxation and single point, in our DFT code, 7 runs (169 atoms): 33 to 61 s each on one H100.", "r²SCAN force constants by finite differences, in our DFT code, 4 runs (168 to 169 atoms): 161 to 436 s each on 8 vCPUs (AMD EPYC, Intel Xeon).", "the molecule O₂ in each method, in our DFT code (2 atoms): 43 s on one H200.", "rough r²SCAN relaxations of a search, in our DFT code (168 atoms): 12 s on one H200.", "r²SCAN relaxation and single point, in our DFT code (168 atoms): 15 s on one H200.", "single points in HSE06, DD-PBE0, HISS, with the search for lower states, in our DFT code (168 atoms): 44 s on one H200.", "HSE06 relaxation and single point, in our DFT code (168 atoms): 25 s on one H200.", "single points in r²SCAN, HSE06, DD-PBE0, HISS, with the search for lower states, in our DFT code (168 atoms): 146 s on one H200.", "single points in HSE06, with the search for lower states, in our DFT code (168 atoms): 41 s on one H200."]}